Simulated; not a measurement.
{"material": "amorphous Si₅₇Ba₂₇B₁₆ oxynitride with 55% N", "nominal_atomic_percent": {"B": 6.97, "Ba": 11.77, "N": 31.03, "O": 25.38, "Si": 24.85}, "how_its_cells_were_made": "The learned potential PET-MAD-S 1.6 cooled 6 melts of about 100 atoms (starting temperature 4000 to 4500 K) at 110 to 120 K/ps, with its pressure corrected to DFT's, to 45% of their starting temperature, and then to 300 K in a few ps. VASP, in r²SCAN+rVV10 without spin, then relaxed each glass's atoms and volume at 0 K. Springs kept the hot anions from pairing. So fast a quench leaves more disorder than a real glass has, and the composition may really crystallise or unmix.", "caution": "Some of these results are doubtful; see the notes after them.", "cell": "Number 3 of 6. One cell's values scatter about the glass's.", "atoms_in_the_cell": {"B": 7, "Ba": 12, "N": 31, "O": 26, "Si": 25}, "structure": {"method": "A learned potential's quench, last relaxed in r²SCAN+rVV10 by our DFT code.", "cubic_cell_side_angstrom": 11.347, "positions_angstrom": {"B": [[8.28, 7.87, 5.73], [1.38, 6.26, 0.57], [10.99, 7.39, 1.34], [5.2, 4.04, 5.15], [4.59, 1.68, 8.73], [10.63, 0.34, 2.53], [9.22, 8.18, 0.96]], "Ba": [[4.57, 5.08, 10.47], [10.9, 1.87, 5.0], [2.61, 4.34, 2.52], [10.96, 9.01, 6.81], [7.5, 9.94, 3.12], [9.61, 11.25, 10.86], [2.77, 8.53, 4.21], [7.98, 1.73, 7.67], [3.43, 7.77, 8.25], [6.93, 4.01, 1.82], [10.33, 5.81, 3.9], [8.68, 5.1, 9.93]], "N": [[7.22, 7.4, 9.55], [0.78, 6.64, 1.71], [3.31, 0.63, 6.19], [7.95, 8.67, 0.75], [0.29, 7.07, 8.89], [3.13, 10.92, 3.28], [6.25, 3.87, 6.16], [4.73, 9.66, 6.31], [0.66, 0.61, 2.17], [10.13, 10.66, 3.34], [9.08, 8.49, 4.79], [4.65, 11.05, 0.73], [2.18, 10.93, 8.57], [4.26, 2.99, 8.09], [2.87, 9.13, 10.73], [3.85, 1.42, 9.99], [10.05, 8.1, 2.21], [5.37, 0.6, 8.1], [4.53, 2.81, 4.64], [7.11, 9.57, 7.73], [6.23, 0.55, 5.54], [0.2, 2.6, 0.19], [7.76, 5.31, 4.28], [2.78, 1.72, 1.38], [2.23, 5.16, 8.2], [1.93, 5.73, 10.86], [1.53, 2.5, 8.89], [6.75, 7.68, 5.52], [1.38, 0.35, 10.74], [5.29, 8.14, 0.37], [10.23, 7.51, 0.06]], "O": [[2.07, 1.96, 4.07], [2.27, 3.21, 6.27], [10.08, 2.07, 9.28], [9.79, 1.42, 2.02], [2.09, 9.32, 6.53], [5.25, 9.74, 9.68], [0.29, 8.31, 4.33], [7.16, 2.64, 4.06], [11.22, 4.48, 9.54], [9.04, 3.42, 5.83], [8.65, 7.53, 7.06], [0.23, 9.51, 10.09], [5.07, 5.6, 8.0], [5.61, 0.69, 2.96], [6.78, 3.69, 8.81], [11.22, 3.57, 2.79], [3.76, 6.76, 2.28], [9.24, 3.85, 0.95], [5.06, 5.3, 4.56], [0.6, 0.13, 6.36], [7.48, 0.04, 9.69], [6.24, 7.09, 2.94], [6.86, 6.03, 0.36], [9.48, 8.84, 9.11], [4.98, 9.25, 2.74], [5.14, 2.69, 0.62]], "Si": [[6.91, 7.62, 11.2], [2.56, 3.57, 7.91], [2.04, 10.92, 6.85], [6.16, 8.95, 6.45], [6.29, 10.69, 8.9], [6.45, 6.35, 4.38], [10.33, 8.99, 3.69], [2.23, 0.84, 2.83], [4.22, 1.4, 0.33], [2.26, 1.06, 9.44], [10.44, 2.96, 1.5], [4.92, 0.03, 6.47], [5.88, 1.6, 4.34], [1.23, 1.36, 0.71], [5.63, 4.13, 7.76], [4.53, 10.84, 2.42], [4.44, 9.56, 11.1], [1.07, 5.64, 9.32], [3.1, 2.11, 5.38], [10.78, 8.07, 9.89], [0.05, 2.86, 9.77], [5.01, 7.7, 2.0], [8.05, 8.28, 8.47], [1.74, 10.13, 10.1], [7.67, 3.88, 5.16]]}}, "density": {"method": "The volume that VASP's r²SCAN+rVV10 gave after the learned potential's quench.", "known_error": "It was 4% from the measured density (root mean square) in 45 oxide glasses and dense films.", "g_per_cm3": 3.72}, "thermal_conductivity": {"method": "Calculated by the harmonic theory of Allen and Feldman, in r²SCAN+rVV10 without spin, by our plane-wave PAW DFT code. That relaxed the cell's atoms again at its volume, to 0.003 eV/Å, and found its force constants by perturbation theory, at 500 eV and Γ. They were interpolated to 4×4×4 wavevectors, with the long-ranged forces of the Born charges. A mode's diffusivity sums its couplings to the others by the heat flux, and we gave that sum's delta function a Gaussian's standard deviation of 1.5 meV, which is four spacings of the lower half of the modes. The modes have Bose–Einstein statistics, and the structure is frozen at every temperature. Anharmonicity, the long free paths of sound waves, any electrons' heat and a film's interfaces are left out.", "known_error": "It usually reads low, and it failed its check on films. For about 55 bulk oxide glasses at room temperature, it gave a median 0.8 of the measured value, and 0.65 to 1.1 for eight in ten. About a quarter of those were measured as diffusivities, which we multiplied by our own heat capacities. For 19 oxide and nitride films the median was 0.8 too, but that range was 0.5 to 1.6, and it predicted the changes between one laboratory's films no better than assuming none. In–Zn and In–Ga–Zn oxides read 0.45 to 0.75, and no oxide of Hf or Zr could be checked. Other temperatures are nearly unchecked, and the cold values can be much lower still, as Si₃N₄'s was at 100 K.", "at_300_k_w_per_m_k": 0.622, "along_x_y_and_z_at_300_k_w_per_m_k": [0.524, 0.632, 0.71], "by_temperature_w_per_m_k": {"100 K": 0.301, "150 K": 0.421, "200 K": 0.509, "250 K": 0.574, "300 K": 0.622, "400 K": 0.688, "500 K": 0.729, "600 K": 0.755}}, "dielectric_response": {"method": "Perturbation theory in r²SCAN+rVV10 by our DFT code, on a shifted 2×2×2 mesh, with the ions' part from the harmonic modes at Γ. One soft mode can dominate that part in a cell.", "known_error": "These weren't themselves checked against measurements. In 356 oxide cells both constants were a median 2% above those of a method in VASP, whose static constant erred by about 25% against measured oxides. That one was 1.6 to 1.8 times too high for five of nine films with much La or Zr, and only 0.4 to 0.6 of the four highest measured constants, those of Nb₂O₅, SrTa₂O₆, LaLuO₃ and a bismuth borate.", "electronic_dielectric_constant": 3.35, "static_dielectric_constant": 9.84, "mean_born_charges_e": {"B": 1.92, "Ba": 2.7, "N": -2.27, "O": -2.04, "Si": 3.11}}, "notes_on_the_results": {"caution": ["In this cell, as last relaxed in r²SCAN+rVV10 by our DFT code, boron has only two neighbours within 2 Å at 1 of 7 sites. The learned potential's fast quench often leaves such atoms, which a real glass needn't have. In r²SCAN+rVV10, cells with them typically have a harmonic mode at 1,800 to 2,100 cm⁻¹, which cells without them lack."]}, "run_times": ["r²SCAN+rVV10 relaxation, perturbation theory with a field and Allen–Feldman sums in our DFT code (101 atoms): 436 s on 16 vCPUs (AMD EPYC)."]}